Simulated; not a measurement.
{"formula": "K2GaAlSe4", "space_group": "I-4", "property": "spin–orbit splittings at the band edges", "method": {"name": "r²SCAN with spin–orbit coupling", "program": "dft", "known_error": "In our tests on 11 semiconductors with no atom heavier than tellurium, r²SCAN's split-off energies were typically 5% under the measured ones (in Carrier and Wei, arXiv:cond-mat/0403409), while its gaps are usually too narrow, and its spin splittings have had only one test against measurement (Sakano et al., arXiv:1205.3005)."}, "notes": ["The bands, and so the gap, were made self-consistent with spin–orbit coupling, with no atom moved.", "Coordinates of k are in the reciprocal axes of the conventional cell.", "The remaining notes are on the crystal's structure and ground state.", "The gap in r²SCAN+rVV10 is typically 20 to 30% too narrow, by our tests."], "values": {"r²SCAN_gap_without_the_coupling_eV": 2.84, "r²SCAN_gap_with_the_coupling_eV": 2.8, "valence_top_at": "near k = (0.02, 0.02, 0)", "conduction_bottom_at": "Γ", "valence_spin_splitting_meV": 9, "valence_spin_splitting_coefficient_α_eV_Å": 0.17, "conduction_spin_splitting_meV": 0, "conduction_spin_splitting_coefficient_α_eV_Å": "under 0.05"}, "structure": {"cell": {"a": 7.24, "c": 8.533}, "sites": [["K", "2a", 0, 0, 0], ["K", "2c", 0, 0.5, 0.25], ["Ga", "2b", 0, 0, 0.5], ["Al", "2d", 0, 0.5, 0.75], ["Se", "8g", 0.1602, 0.2497, 0.6283]], "relaxed_in": "r²SCAN+rVV10", "starting_structure": "a calculated one from the Alexandria database"}, "ground_state": {"method": "r²SCAN+rVV10", "program": "dft", "energy_above_hull_meV_per_atom": 51, "magnetic_order": "none"}, "notes_on_the_results": {"notes": ["Without the coupling, neither edge is a threefold level that lies clear of the other bands, so no split-off energy is given.", "Spins at the valence edge: the band's two branches lie 8.8 meV apart. The edge lies 0.026 Å⁻¹ from Γ, where time reversal makes them meet, and 1.8 meV higher than the band there. Near Γ they part by 2αk, with a linear coefficient α of 0.17 eV Å across [0 0 1] and next to nothing along it. The spins turn the opposite way to k as k goes round the point, in Dresselhaus's pattern. Their component along any one axis makes up at most 50% of their squared length, with each direction of k weighted by its splitting squared. Rashba's pattern makes up 0% of the spins' squared length, with the same weights.", "Spins at the conduction edge: the band's two branches lie within 1 meV of each other. Near Γ they have no splitting that is linear in k, or one with a coefficient under 0.05 eV Å. The fit gives about 0.020, which is too small to be resolved here."]}, "run_times": {"this_property": ["r²SCAN single point, 2 runs (8 atoms): 12 s (4×4×4 k-mesh) and 17 s (192 k-points) on 4 vCPUs (Intel Xeon).", "r²SCAN single point with band energies, 2 runs (8 atoms, 4×4×4 k-mesh): 10 s (bands at 3 k-points) and 11 s (bands at 42 k-points) on 4 vCPUs.", "r²SCAN+SOC single point with band energies (8 atoms, 4×4×4 k-mesh, with a search for the band edges over many further k-points): 20 s on 16 vCPUs (Intel Xeon).", "Together these used 8.7 vCPU-minutes."]}}